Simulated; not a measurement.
{"formula": "Hg2ZnO3", "space_group": "Cmc2_1", "property": "dielectric response", "method": {"name": "r²SCAN perturbation theory, at 0 K", "program": "dft", "known_error": "In our tests against measurements, in r²SCAN, electronic permittivities were typically 5% off (81 crystals)."}, "notes": ["HSE06, or a U, can also open a gap in a crystal that is really a metal, and an insulator's response then doesn't apply to it."], "caution": "The crystal's structure or ground state is in some doubt; see the notes after the results.", "structure": {"cell": {"a": 10.633, "b": 6.261, "c": 5.542}, "sites": [["Hg", "8b", 0.161, 0.1674, 0], ["Zn", "4a", 0, 0.3431, 0.484], ["O", "4a", 0, 0.3736, 0.1298], ["O", "8b", 0.1503, 0.1827, 0.5757]], "relaxed_in": "r²SCAN", "starting_structure": "a calculated one from the Alexandria database"}, "values": {"static_permittivity": null, "electronic_permittivity": null, "ionic_permittivity": null, "refractive_index": null, "principal_refractive_indices": null, "birefringence": null, "reflectance_below_the_gap": null, "electronic_polarisability_Å3_per_formula_unit": null, "static_permittivity_tensor": null, "electronic_permittivity_tensor": null, "born_charges_e": null, "infrared_active_frequencies_cm-1": null, "permittivity_that_each_adds": null, "other_optical_frequencies_cm-1": null, "highest_polar_longitudinal_frequency_cm-1": null}, "ground_state": {"method": "r²SCAN", "program": "dft", "energy_above_hull_meV_per_atom": 115, "magnetic_order": "none"}, "notes_on_the_results": {"notes": ["No permittivity is given. In r²SCAN the crystal has no gap, so it screens a steady field completely.", "The crystal has no gap in r²SCAN, and a separate run found one of 0.05 eV in HSE06. Band gap in HSE06, with spin–orbit coupling: none, or under 0.05 eV, against 0.05 eV without it.", "The remaining notes are on the crystal's structure and ground state.", "The ground state's bands, in r²SCAN, touch or overlap only slightly, and that functional can close a real gap."]}}